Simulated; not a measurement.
{"formula": "Sc", "space_group": "P6_3/mmc", "property": "the thermal expansion, the Grüneisen parameter, and the volume and bulk modulus when warm", "method": {"name": "quasi-harmonic phonons, starting from the crystal as relaxed in r²SCAN", "program": "The DFT code; the learned potential PET-OMat", "settings": {"functional": "r2SCAN", "axes": false}, "run_in": "r²SCAN", "by_quantity": ["bulk modulus: r²SCAN, Reuss's bound at 300 K", "Grüneisen parameter: r²SCAN, quasi-harmonic to first order, at 300 K", "heat capacity: r²SCAN, quasi-harmonic to first order, at constant pressure, with the electrons' part, if any, at 300 K", "linear thermal expansion: r²SCAN, quasi-harmonic to first order, at 300 K; a mean over directions", "mean linear thermal expansion: r²SCAN, quasi-harmonic to first order; a mean over directions"], "in_general": "Phonons at a few wavevectors are calculated with the crystal pulled and pushed, after relaxing it in the chosen functional. Grüneisen's relation gives the expansion, at the volume of 0 K. Further anharmonicity and magnetic disorder are left out. For 50 simple crystals at 300 K, PBEsol and r²SCAN were typically 5–10% off measurement, and one time in ten a quarter off (Adachi, 2009; Corruccini and Gniewek, 1961; others). The DFT code gives the forces and stresses. Our own scripts take the compliance and the phonons by finite differences, and sum over the modes. Learned potentials, on structures that they relaxed, usually guide the choice of wavevectors and swelling.", "caveats": ["Learned potentials only chose its wavevectors and screened its stability.", "This first-order formula was chosen here over the full quasi-harmonic one because it matched measured expansions better, and this crystal may have been among those compared."]}, "notes": ["Thermal expansion, quasi-harmonic to first order, in the DFT code with r²SCAN. The phonons are frozen waves at 4 special wavevectors, in supercells of up to 8 atoms, with the crystal pulled and pushed by up to 0.8%. The wavevectors were chosen by the learned potential PET-OMat, which gives 10.3 × 10⁻⁶/K for the mean coefficient, on a structure that the potential relaxed and DFT didn't. In our tests such a set typically missed a denser one's mean coefficient by 1%, and one time in ten by 4%."], "caution": "Some of these results are doubtful; see the notes after them.", "structure": {"cell": {"a": 3.287, "c": 5.333}, "sites": [["Sc", "2c", "1/3", "2/3", 0.25]], "relaxed_in": "r²SCAN", "starting_structure": "a measured one from the Crystallography Open Database"}, "values": {"mean_linear_thermal_expansion_at_300_K_by_r²SCAN_in_10⁻⁶/K": 9.9, "mean_linear_thermal_expansion_from_300_to_1000_K_by_r²SCAN_in_10⁻⁶/K": 10.6, "mean_Grüneisen_parameter_at_300_K_by_r²SCAN": 1.04, "thermal_pressure_coefficient_at_300_K_by_r²SCAN_in_MPa/K": 1.66, "Reuss_bulk_modulus_at_300_K_by_r²SCAN_in_GPa": "55.3 (and 56.7 at 0 K without vibrations)", "heat_capacity_at_constant_pressure_at_300_K_by_r²SCAN_in_J/(K·mol_of_atoms)": 24.5, "volume_at_300_K_with_vibrations_by_r²SCAN_in_Å³_per_atom": "25.2 (and 24.95 without them)", "mean_linear_thermal_expansion_at_300_K_in_the_full_quasi-harmonic_approximation_by_r²SCAN_in_10⁻⁶/K": 10.2, "share_of_the_positive_part_of_the_expansion_at_300_K_that_modes_with_a_negative_Grüneisen_parameter_cancel_by_r²SCAN_in_%": 0}, "notes_on_the_results": {"notes": ["At 300 K the mean linear coefficient is 9.9 × 10⁻⁶/K. The mean coefficient is 6.3 at 100 K, 9.1 at 200 K, 10.2 at 400 K, 10.4 at 500 K, 10.7 at 700 K, 11.0 at 1000 K and 11.2 at 1300 K, and averages 10.6 from 300 to 1000 K. The modes and the stiffness are kept as at 0 K, so a real crystal's coefficient usually rises further when hot.", "At 300 K the coefficient is the mean Grüneisen parameter, 1.04, times the heat capacity, 1.61 J/(K cm³), over three times the bulk modulus, 56.2 GPa by Reuss's bound, all at the volume that zero-point motion gives at 0 K. The first two multiply to the thermal pressure coefficient, by which the pressure rises at fixed volume: 1.66 MPa/K. The full quasi-harmonic approximation, which lets the crystal soften as it swells and here, as a simplification, takes each frequency as a straight line in the strain, gives 10.2 × 10⁻⁶/K, which is no surer.", "The lowest third of the modes, at 113 cm⁻¹ on average, have a Grüneisen parameter of 0.70, and add 2.2 × 10⁻⁶/K to the mean coefficient. For the middle third (172 cm⁻¹) those are 1.07 and 3.3, and for the highest (208 cm⁻¹) 1.37 and 4.1. In our test, a finer set of wavevectors typically moved such a parameter by under 0.1, but by up to 0.4, and a frequency by up to 6%. The electrons add 0.2 × 10⁻⁶/K to the mean coefficient. No mode at these wavevectors has a negative Grüneisen parameter.", "Zero-point motion changes the static crystal's volume by +0.39%, and warming to 300 K by a further +0.60%, which makes 25.20 Å³ per atom. That takes the bulk modulus from the static crystal's 56.7 GPa to 55.3. The heat capacity at 300 K is 24.3 J/(K·mol of atoms) at constant volume, and 24.5 at constant pressure. Of each, 0.7 is the electrons'.", "The calculated modes' frequencies follow, in cm⁻¹ at the volume of 0 K, with each one's Grüneisen parameter under an even pressure in brackets. At q = (0, 0, 1/4), which stands for 6.2% of the zone: 2 × 52 (0.64), 93 (1.12), 2 × 128 (0.63), 191 (1.65). At q = (1/4, 0, 1/4), which stands for 37.5% of the zone: 102 (0.70), 104 (0.64), 164 (1.25), 167 (0.85), 178 (1.18), 205 (1.44). At q = (1/2, 0, 1/4), which stands for 18.8% of the zone: 127 (0.79), 139 (0.66), 170 (0.90), 195 (0.92), 212 (1.70), 222 (1.44). At q = (1/4, 1/4, 1/4), which stands for 37.5% of the zone: 118 (0.62), 142 (0.88), 190 (1.04), 191 (1.30), 209 (1.32), 223 (1.43). Here q is in the reciprocal axes of the conventional cell.", "In DFT the crystal is stable at the wavevectors that were calculated, near the volume that zero-point motion gives it, and hasn't been tested elsewhere. The electrons are smeared by 0.25 eV, which can hide an instability that comes from states near the Fermi level. The crystal is stable throughout the zone in the learned potential PET-OMat, on a structure that the potential relaxed and DFT didn't. Left out are defects, melting and other changes of phase, and any anharmonicity beyond the modes' shift with strain. The spins keep their order at 0 K, so what its loss does to the volume, which makes Invar and other magnets shrink, is left out too. In our test the first-order coefficient in plain r²SCAN was 15% too low for Ti, and 11% for Cu."], "on_the_method": {"caveats": ["The crystal is stable throughout the zone in the learned potential PET-OMat, on a structure that the potential relaxed and DFT didn't. Left out are defects, melting and other changes of phase, and any anharmonicity beyond the modes' shift with strain. The spins keep their order at 0 K, so what its loss does to the volume, which makes Invar and other magnets shrink, is left out too. In our test the first-order coefficient in plain r²SCAN was 15% too low for Ti, and 11% for Cu.", "The wavevectors were chosen by the learned potential PET-OMat, which gives 10.3 × 10⁻⁶/K for the mean coefficient, on a structure that the potential relaxed and DFT didn't. In our tests such a set typically missed a denser one's mean coefficient by 1%, and one time in ten by 4%.", "For the middle third (172 cm⁻¹) those are 1.07 and 3.3, and for the highest (208 cm⁻¹) 1.37 and 4.1. In our test, a finer set of wavevectors typically moved such a parameter by under 0.1, but by up to 0.4, and a frequency by up to 6%."]}}, "run_times": {"this_calculation": ["The learned potential PET-OMat, relaxation, and quasi-harmonic phonons in supercells (2-atom unit cell): 13 s on 4 vCPUs (AMD EPYC).", "r²SCAN single point, 8 runs (2 atoms, 5,733 k-points, spin-polarised): 16 to 23 s each on 4 vCPUs (AMD EPYC), summing to 2.6 min.", "r²SCAN single point, 12 runs (8 atoms, spin-polarised): from 34 s to 55 s (both of those: 160 k-points) on 16 vCPUs, summing to 8.4 min.", "Together these used 2.4 vCPU-hours."]}}